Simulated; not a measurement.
{"formula": "Fe2Sc3B2N3", "space_group": "I4/mmm", "property": "Bader charges", "method": {"name": "r²SCAN, with Bader's analysis of the density", "program": "our DFT code", "known_error": "In our tests on over 100 crystals, our DFT code's and VASP's mean charges of an element differed by 0.01 e in the median, and by about 0.3 e at most, in perchlorates, where our DFT code's match a calculation with all the electrons."}, "notes": ["Sites are numbered by element in the order of the structure's list, and are given only where an element's atoms differ by 0.05 e or more.", "A Bader charge is not an oxidation state: in a salt it's usually smaller, and in an alloy it also counts how the atoms share the space.", "Our own script averages the atoms' charges, and gives any maximum of the density on a bond between two like atoms of a non-metal or metalloid to those atoms.", "Electrons between the atoms, as in an electride, count as an atom's unless the density has a maximum there.", "The remaining notes are on the crystal's structure and ground state.", "r²SCAN can give a metal moments that are too large, or that the real one lacks, and can choose the wrong order."], "caution": "The crystal's structure or ground state is in some doubt; see the notes after the results.", "structure": {"cell": {"a": 3.254, "c": 19.663}, "sites": [["Fe", "4d", 0, 0.5, 0.25], ["Sc", "2a", 0, 0, 0], ["Sc", "4e", 0, 0, 0.3844], ["B", "4e", 0, 0, 0.1827], ["N", "2b", 0, 0, 0.5], ["N", "4e", 0, 0, 0.1085]], "relaxed_in": "r²SCAN", "starting_structure": "a calculated one from the Alexandria database"}, "values": {"mean_charges_e": {"Fe": 0.08, "Sc": 1.85, "B": 0.2, "N": -2.04}, "charges_of_unlike_sites_e": {"Sc1": 1.89, "Sc2": 1.83, "N1": -1.88, "N2": -2.12}, "mean_basin_volumes_Å3": {"Fe": 10.8, "Sc": 9.0, "B": 7.2, "N": 13.7}}, "ground_state": {"method": "r²SCAN", "program": "our DFT code", "energy_above_hull_meV_per_atom": 111, "magnetic_order": "ferromagnetic", "kind_of_order_is_decided_in_this_method": false}, "notes_on_the_results": {"notes": ["The remaining notes are on the crystal's structure and ground state.", "The magnetic order is undecided, since the lowest states are too close to rank with confidence."]}, "run_times": {"this_property": ["Our DFT code, r²SCAN single point with Bader charges (10 atoms, 1,024 k-points, spin-polarised): 30 s on 16 vCPUs (AMD EPYC)."]}}